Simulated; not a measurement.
{"formula": "Pd13Sb2", "space_group": "P-1", "property": "orbital make-up of the electronic states", "method": {"name": "r²SCAN, with Löwdin's projections of the states", "program": "our DFT code", "known_error": "In our tests on 61 crystals, our DFT code and VASP agreed within 0.05 eV on a centre and 1 point on a share nine times in ten, but another choice of orbitals often changes a share by 10 to 60% of itself, and typically moves a centre by 0.1 eV, or by 0.3 for an early metal's d and 0.7 for a metal's p."}, "notes": ["Our DFT code projects the states on free atoms' orbitals, made orthogonal by Löwdin's method, and our own script averages over energy, so counts and shares are approximate.", "A shell's centre is the mean energy of the middle 80% of its filled states, over all its element's atoms, and its marks are the means around their 10% and 90% points. Its count includes its share of the bonds, so a formally empty shell has one too.", "Energies are from the Fermi level, and states are counted down to −12 eV, or −17 for Sb 5s and Sb 5p. A shell may have gaps between its marks, so its centre is a mean and needn't be a level. Weight in a distant band can pull a mark far out, and the centre too.", "Densities of states are of both spins, and are converged to about 5%, except beside narrow peaks and in dips. Those at the Fermi level are averaged over about 0.1 eV, so beside a steep edge they take in its tail.", "The rest of the states lies in shells that aren't named, such as most elements' outer s, or in no orbital, as between the atoms. Most metals' empty p shells aren't projected on, so their neighbours' counts and shares take in part of that weight.", "These states are calculated without spin–orbit coupling, which would split Sb 5p."], "caution": "The crystal's structure or ground state is in some doubt; see the notes after the results.", "structure": {"cell": {"a": 6.129, "b": 6.343, "c": 6.914, "alpha": 67.47, "beta": 70.71, "gamma": 83.98}, "sites": [["Pd", "1a", 0, 0, 0], ["Pd", "2i", 0.0669, 0.7393, 0.3985], ["Pd", "2i", 0.1921, 0.2146, 0.1855], ["Pd", "2i", 0.2668, 0.9367, 0.5939], ["Pd", "2i", 0.3251, 0.6674, 0.9974], ["Pd", "2i", 0.4013, 0.3974, 0.3901], ["Pd", "2i", 0.47, 0.1283, 0.7992], ["Sb", "2i", 0.1556, 0.4617, 0.7688]], "relaxed_in": "r²SCAN", "starting_structure": "a calculated one from the Alexandria database"}, "values": {"filled_shells": {"Pd 4d": {"electrons_per_atom": 9.3, "centre_eV": -2.56, "lower_mark_eV": -4.6, "upper_mark_eV": -0.6}, "Sb 5s": {"electrons_per_atom": 1.5, "centre_eV": -10.27, "lower_mark_eV": -11.5, "upper_mark_eV": -2.5}, "Sb 5p": {"electrons_per_atom": 3.0, "centre_eV": -4.89, "lower_mark_eV": -6.3, "upper_mark_eV": -1.6}}, "states_at_the_fermi_level_per_eV_per_atom": 0.59, "mean_states_per_eV_per_atom_in_ranges_from_the_fermi_level": {"−1.5 to 0 eV": 1.57, "−0.3 to 0 eV": 1.06, "0 to 0.3 eV": 0.49, "0 to 1.5 eV": 0.39}, "shares_at_the_fermi_level_percent": {"Pd 4d": 80, "Sb 5p": 7, "Sb 5s": 3, "the rest": 10}, "states_at_the_fermi_level_per_eV_per_atom_of_its_element": {"Pd 4d": 0.54, "Sb 5s": 0.14, "Sb 5p": 0.3}}, "ground_state": {"method": "r²SCAN", "program": "our DFT code", "energy_above_hull_meV_per_atom": 20, "magnetic_order": "none"}, "notes_on_the_results": {"notes": ["Within 1.5 eV of the Fermi level the density of states, per eV and atom and averaged over about 0.1 eV, is highest (1.87) at −1.35 eV. Within 1.5 eV of the Fermi level it is lowest (0.33) at the upper end of that range.", "The remaining notes are on the crystal's structure and ground state.", "The crystal lies 20 meV per atom above another structure of this formula, one built by analogy with a form of Pd₁₃Sn₂, in space group P-1 too but with its atoms arranged differently."]}, "run_times": {"this_property": ["Our DFT code, r²SCAN single point with density of states (15 atoms, 6×6×6 k-mesh, 1,452-point k-mesh for the density of states): 3.4 min on 16 vCPUs (Intel Xeon)."]}}